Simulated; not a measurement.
{"formula": "Ca4IrSn8", "space_group": "Pmm2", "property": "Mössbauer parameters", "of": {"nucleus": "119Sn"}, "method": {"name": "r²SCAN", "program": "dft", "known_error": "In our tests its isomer shifts missed 27 measured ones by 0.12 mm/s on average, and its splittings were typically a quarter off, and too large for tin(II)."}, "notes": ["The parameters are for atoms at rest. Velocities are for the γ ray of 23.87 keV. The splitting has the sign of eQVzz, for the excited level's tabulated quadrupole moment Q of −132 mb (Stone, IAEA, INDC(NDS)-0833, 2021). A site's number counts its element's sites in the structure's order.", "The isomer shift is against CaSnO₃ or SnO₂, from the density at the nucleus by a straight line that is fitted to the measured shifts of 27 sites. How well it ranks similar crystals hasn't been tested.", "Spin–orbit coupling is left out, which can move the gradients at and beside Ir and Sn. In our tests it moved some heavy elements' by next to nothing, and Bi's in Bi₂Se₃ by over half.", "Where the asymmetry is near 1, the signs and Vzz's axis say little."], "values": {"sites": {"Sn1": {"isomer_shift_mm_per_s": 2.56, "quadrupole_splitting_mm_per_s": 0.57, "Vzz_1e21_V_per_m2": -6.86, "asymmetry": 0.01, "Vzz_axis": "along c"}, "Sn2": {"isomer_shift_mm_per_s": 1.88, "quadrupole_splitting_mm_per_s": 0.9, "Vzz_1e21_V_per_m2": 9.47, "asymmetry": 0.98}, "Sn3": {"isomer_shift_mm_per_s": 2.34, "quadrupole_splitting_mm_per_s": 1.86, "Vzz_1e21_V_per_m2": -21.2, "asymmetry": 0.6, "Vzz_axis": "along b"}, "Sn4": {"isomer_shift_mm_per_s": 2.01, "quadrupole_splitting_mm_per_s": -2.09, "Vzz_1e21_V_per_m2": 24.7, "asymmetry": 0.34, "Vzz_axis": "along a"}, "Sn5": {"isomer_shift_mm_per_s": 2.32, "quadrupole_splitting_mm_per_s": 1.3, "Vzz_1e21_V_per_m2": -15.7, "asymmetry": 0.05, "Vzz_axis": "along b"}, "Sn6": {"isomer_shift_mm_per_s": 2.05, "quadrupole_splitting_mm_per_s": -2.41, "Vzz_1e21_V_per_m2": 27.7, "asymmetry": 0.55, "Vzz_axis": "along b"}, "Sn7": {"isomer_shift_mm_per_s": 2.26, "quadrupole_splitting_mm_per_s": 1.18, "Vzz_1e21_V_per_m2": -12.9, "asymmetry": 0.81, "Vzz_axis": "along b"}, "Sn8": {"isomer_shift_mm_per_s": 2.53, "quadrupole_splitting_mm_per_s": -0.4, "Vzz_1e21_V_per_m2": 4.49, "asymmetry": 0.73, "Vzz_axis": "along a"}}, "mean_isomer_shift_mm_per_s": 2.24}, "structure": {"cell": {"a": 4.533, "b": 4.69, "c": 16.354}, "sites": [["Ca", "1a", 0, 0, 0], ["Ca", "1b", 0, 0.5, 0.481], ["Ca", "1c", 0.5, 0, 0.1758], ["Ca", "1d", 0.5, 0.5, 0.6952], ["Ir", "1a", 0, 0, 0.7887], ["Sn", "1a", 0, 0, 0.3334], ["Sn", "1a", 0, 0, 0.631], ["Sn", "1b", 0, 0.5, 0.1533], ["Sn", "1b", 0, 0.5, 0.8623], ["Sn", "1c", 0.5, 0, 0.518], ["Sn", "1c", 0.5, 0, 0.8626], ["Sn", "1d", 0.5, 0.5, 0.0159], ["Sn", "1d", 0.5, 0.5, 0.3166]], "relaxed_in": "r²SCAN", "starting_structure": "a calculated one from the Alexandria database"}, "ground_state": {"method": "r²SCAN", "program": "dft", "energy_above_hull_meV_per_atom": 115, "magnetic_order": "none"}, "notes_on_the_results": {"notes": ["At Sn1, a coarser mesh of k-points changes the quadrupole splitting by 0.03 mm/s.", "At Sn2 the asymmetry is so near 1 that the quadrupole splitting and Vzz have no sign.", "By Löwdin's projections, Sn3's valence shell holds 1.53 s and 2.79 p electrons, of which the p orbital along the axis of Vzz holds 1.15 electrons, and the two across it 0.82 each on average; Sn4's valence shell holds 1.45 s and 2.69 p electrons, of which the p orbital along the axis of Vzz holds 0.75 electrons, and the two across it 0.97 each on average; Sn6's valence shell holds 1.45 s and 2.65 p electrons, of which the p orbital along the axis of Vzz holds 0.72 electrons, and the two across it 0.96 each on average. These counts move charge from anions to cations, so they compare only between sites with like neighbours, and to about 0.03 electron. In our tests such counts followed large changes of a gradient, but not always those of about 10%. In a few test crystals an s electron was worth about +3.6 mm/s of shift, and a p electron −0.4."]}, "run_times": {"this_property": ["r²SCAN single point with electric field gradients, 2 runs (13 atoms): 13 s (256 k-points) and 41 s (540 k-points) on 16 vCPUs.", "r²SCAN single point (13 atoms, 256 k-points): 16 s on 16 vCPUs (AMD EPYC).", "Together these used 19 vCPU-minutes."]}}